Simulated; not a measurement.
{"formula": "Ca2Ir2Pt", "space_group": "Immm", "property": "relaxed structure and formation energy", "method": {"name": "r²SCAN", "program": "our DFT code", "known_error": "On alloys and other crystals with few anions or none in our tests, it missed measured formation enthalpies by 0.05 eV per atom and volumes by 1.5% on average. Its competing phases and elements may have used any of our builds. Put on one zero, their energies agreed within 0.13 meV per atom in nine of ten, but about one magnetic run in fifty ended in another state."}, "notes": ["A learned potential took the relaxation's first steps, and DFT finished it. No distortion of lower symmetry was looked for, except any that an order of spins or orbitals brings, so the crystal may be unstable against one.", "The values with spin–orbit coupling rest on a further run, with no atom moved. All the others leave it out. In our tests on six compounds, our DFT code and VASP differed by 0.01 eV per atom on average in the coupling's effect on the formation energy.", "The hull is built from a list of measured and predicted phases of these elements, in the same method. Most of those were relaxed by a learned potential and then loosely by DFT, which in a few left the potential's cell as it was.", "In our tests the cohesive energies of 22 transition metals missed by 0.4 eV per atom on average, and a compound carries its elements' errors in proportion.", "The states at the Fermi level are averaged over about 0.1 eV.", "The formation energy is relative to fcc Ca, fcc Ir and fcc Pt.", "Our list of phases has no other structure of this formula, so none was compared."], "structure": {"cell": {"a": 4.662, "b": 4.97, "c": 8.935}, "sites": [["Ca", "4i", 0, 0, 0.3055], ["Ir", "4g", 0, 0.257, 0], ["Pt", "2b", 0, 0.5, 0.5]], "relaxed_in": "r²SCAN", "before_relaxation": {"source": "a calculated one from the Alexandria database", "space_group": "Immm", "cell": {"a": 4.679, "b": 5.033, "c": 8.958}, "sites": [["Ca", "4i", 0, 0, 0.3057], ["Ir", "4g", 0, 0.2577, 0], ["Pt", "2b", 0, 0.5, 0.5]]}}, "values": {"formation_energy_eV_per_atom": -0.634, "energy_above_hull_meV_per_atom": 81, "cohesive_energy_eV_per_atom": 5.45, "band_gap_eV": 0.0, "states_at_fermi_level_per_eV_per_atom": 0.39, "unenhanced_sommerfeld_coefficient_mJ_per_K2_per_mol_of_atoms": 0.91, "density_g_per_cm3": 10.58, "volume_Å3_per_atom": 20.7, "magnetic_order": "none", "formation_energy_with_spin_orbit_eV_per_atom": -0.618, "band_gap_with_spin_orbit_eV": 0.0, "states_at_fermi_level_with_spin_orbit_per_eV_per_atom": 0.44, "dimensions_of_bonding": 3, "is_polar": false, "nearest_neighbours_Å": {"Ir–Ir": 2.42, "Ir–Pt": 2.66, "Ca–Ir": 3.01}, "neighbours": {"Ca": "6 Ir (2 at 3.01 and 4 at 3.15 Å), 4 Pt (2 at 3.03 and 2 at 3.59 Å) and 5 Ca (1 at 3.47 and 4 at 3.55 Å)", "Ir": "2 Ir at 2.42 and 2.55 Å, 2 Pt at 2.66 Å and 6 Ca (2 at 3.01 and 4 at 3.15 Å)", "Pt": "4 Ir at 2.66 Å and 8 Ca (4 at 3.03 and 4 at 3.59 Å) [distorted icosahedron]"}, "lowest_mixture_of_other_formulas": [{"formula": "CaIr2", "space_group": "P6_3/mmc", "share_of_atoms": 0.6, "formation_energy_eV_per_atom": -0.545, "structure_is_by_analogy": true}, {"formula": "CaPt", "space_group": "P6_3/mmc", "share_of_atoms": 0.4, "formation_energy_eV_per_atom": -0.971, "structure_is_by_analogy": true}], "energy_above_that_mixture_meV_per_atom": 81}, "notes_on_the_results": {"notes": ["No lower state came from starting with parallel spins."]}, "run_times": {"relaxation_and_ground_state": ["The learned potential PET-MAD, first guess at the structure, which DFT may not use (5 atoms): 12 s on 4 vCPUs (Intel Xeon).", "Our DFT code, r²SCAN single point, 5 runs (5 atoms): from 6 s (96 k-points, spin-polarised) to 12 s (864 k-points) on 4 vCPUs (AMD EPYC), summing to 43 s.", "Our DFT code, r²SCAN relaxation (5 atoms, 432 k-points, 5 steps): 11 s on 4 vCPUs (AMD EPYC).", "Our DFT code, r²SCAN single point with band energies (5 atoms, 432 k-points, bands at 326 k-points): 21 s on 4 vCPUs (AMD EPYC).", "Our DFT code, r²SCAN single point with density of states (5 atoms, 245 k-points, 1,960-point k-mesh for the density of states): 14 s on 4 vCPUs (AMD EPYC).", "Our DFT code, r²SCAN+SOC single point with density of states (5 atoms, 245 k-points, 1,960-point k-mesh for the density of states): 23 s on 16 vCPUs (AMD EPYC).", "Together these used 13 vCPU-minutes."]}}